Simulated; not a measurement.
{"formula": "Mg5AgIn4", "space_group": "P4/mmm", "property": "surface energy and work function", "of": {"face": "(0 0 1)", "terminations": ["Mg, with In at 2.18 Å, Mg at 4.37 Å, In at 6.54 Å, Mg at 8.72 Å and Ag at 10.45 Å beneath it as cut", "In, with Mg at 2.19 Å, In at 4.35 Å, Mg at 6.54 Å and Ag at 8.26 Å beneath it as cut"]}, "method": {"name": "r²SCAN on a slab", "program": "dft", "known_error": "In our r²SCAN tests, work functions were 0.2 eV too low on average and up to 0.7 (37 faces of 16 crystals), and five elements' mean surface energies within 21% of measurement; compounds' are untested."}, "notes": ["The surface stress is rough: in our test on one face of a metal, it went from 0.8 to 1.9 N/m with the mesh and the thickness.", "The cut breaks 38.3 Mg–In (3.16 Å) bonds per nm², for the two new faces together.", "The slab's two sides differ, so its energy and stress are their means, and any pair of numbers is in the order of the terminations.", "The slab is bare and stoichiometric. A learned potential (PET-OMat) chose its cut and starting positions, from which r²SCAN relaxed it, with its middle held. A reconstruction may have been missed, and no other thickness was tried."], "caution": "Some of these results are doubtful; see the notes after them.", "values": {"mean_surface_energy_J_per_m2": 0.77, "work_function_eV": [3.87, 4.27], "mean_tensile_surface_stress_averaged_over_directions_N_per_m": 0.8, "outer_atoms_move_out_from_slab_middle_A": [{"Mg": 0.04}, {"In": 0.07}]}, "structure": {"cell": {"a": 3.231, "c": 20.891}, "sites": [["Mg", "1a", 0, 0, 0], ["Mg", "2g", 0, 0, 0.2094], ["Mg", "2g", 0, 0, 0.4173], ["Ag", "1d", 0.5, 0.5, 0.5], ["In", "2h", 0.5, 0.5, 0.1046], ["In", "2h", 0.5, 0.5, 0.313]], "relaxed_in": "r²SCAN", "starting_structure": "a guess, made by putting other elements into another crystal's structure, and relaxing or resizing it with learned potentials", "slab": {"atoms": 10, "thickness_A": 20.9, "surface_cell": {"a": 3.23, "b": 3.23, "gamma": 90.0}}}, "ground_state": {"method": "r²SCAN", "program": "dft", "energy_above_hull_meV_per_atom": 10, "magnetic_order": "none"}, "notes_on_the_results": {"notes": ["The final run, on a finer mesh than the relaxation's, leaves forces of up to 0.12 eV/Å, so the moves are rough.", "Another cut of this face gives 0.78 J/m², as the mean of its two sides.", "Another cut of this face gives 0.78 J/m².", "The remaining notes are on the crystal's structure and ground state.", "Learned potentials relaxed some other structures of this formula and put them higher, and DFT didn't calculate them, so one may still be lower."]}, "run_times": {"this_property": ["The learned potential PET-OMat, first guess at the structure, which DFT may not use (10 atoms): 8 s on 4 vCPUs (Intel Xeon).", "The learned potential PET-OMat, screening and relaxations of candidate slabs, 3 runs (at most 112 atoms): from 30 s (1 face) to 3.4 min (15 faces) on 16 vCPUs, summing to 4.5 min.", "r²SCAN relaxation in a fixed cell, 6 runs (cell with vacuum, 4 steps): from 6 s (10 atoms, 144 k-points) to 2.4 min (50 atoms, 24 k-points) on 16 vCPUs, summing to 6.5 min.", "r²SCAN single point, 8 runs: from 12 s (10 atoms, 1,156 k-points) to 2.3 min (40 atoms, 51 k-points, cell with vacuum) on 16 vCPUs (Intel Xeon), summing to 10 min.", "r²SCAN single point, 2 runs (10 atoms, 289 k-points, cell with vacuum): 46 to 53 s each on 4 vCPUs (Intel Xeon).", "Together these used 5.7 vCPU-hours.", "These runs were for 6 cuts of its faces together."]}}